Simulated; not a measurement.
{"formula": "SrMo0.75Fe0.25O3", "space_group": "P4/mmm", "property": "random alloy", "of": {"alloy": "SrMo1-xFexO3", "x": 0.25}, "method": {"name": "r²SCAN+U (U = 2.5 eV on Fe and 2.7 eV on Mo) on a special quasirandom cell of 80 atoms, at 0 K and without the entropy of mixing; the gap is HSE06's without spin–orbit coupling, from that cell's highest filled level to its lowest empty one", "program": "The DFT code, and icet 4.0 for the arrangement", "known_error": "In our tests on 44 magnetic insulators of 3d metals, HSE06 missed the measured gap, mostly an edge of absorption, by 0.7 eV on average, and was usually too wide."}, "notes": ["The gap is that of one small arrangement, whose outermost levels may lie on a few atoms, so it can differ in a larger cell.", "In our tests two codes' mixing energies differed by up to 1.3 meV per atom, which here would be 0.03 eV in the interaction parameter.", "HSE06 can hold up the moments of an open d shell, and open a false gap in a compound that is really a metal, or make a real gap far too wide.", "r²SCAN+U can choose the wrong magnetic order for an end member, or give one to a crystal that really has none.", "The cell holds only 4 Fe atoms, so it is a rough stand-in for a random alloy.", "The distances are means over each shared site's 6 nearest atoms.", "The formation energy is relative to fcc Sr (ferromagnetic in r²SCAN, unlike the real metal; the moments lower that metal by about 8 meV per Sr atom), Fe's fitted energy, Mo's fitted energy and O₂'s fitted energy."], "caution": "Some of these results are doubtful; see the notes after them.", "structure": {"cell": {"a": 3.993, "c": 3.954}, "sites": [["Sr", "1a", 0, 0, 0], [{"Mo": 0.75, "Fe": 0.25}, "1d", 0.5, 0.5, 0.5], ["O", "1c", 0.5, 0.5, 0], ["O", "2e", 0, 0.5, 0.5]], "relaxed_in": "r²SCAN+U", "starting_structure": "one between the relaxed SrMoO3 and SrFeO3, both begun in the structure of SrMoO3, which is a calculated one from the Materials Project"}, "values": {"band_gap_eV": 0.72, "mixing_energy_meV_per_atom": -77.5, "interaction_parameter_eV_per_shared_site": -2.067, "formation_energy_eV_per_atom": -2.592, "net_spin_moment_μB_per_atom": null, "mean_sizes_of_spin_moments_in_atomic_spheres_μB": {"Fe": 3.9, "Mo": 0.82}, "density_g_per_cm3": 5.84, "volume_Å3_per_atom": 12.61, "volume_above_vegards_law_percent": 0.8, "mean_nearest_neighbour_distances_Å": {"Mo–O": 2.0, "Fe–O": 2.03}}, "ground_state": {"method": "r²SCAN+U", "program": "dft", "energy_above_hull_meV_per_atom": 6}, "notes_on_the_results": {"notes": ["Those differ slightly, which adds to the error of any difference between the runs, and can by itself fail a check.", "By a learned potential, SrMoO3 would distort in this structure and gain 33 meV per atom. Its energy and volume leave that out, while the alloy's cell was free to distort, so the mixing energy may be too low, and the departure from Vegard's law may be the distortion's.", "Among measured and predicted phases the hull is of SrMoO3 (P-1) and Sr2FeMoO6 (P2_1/c), and lies 84 meV per atom below the end members in this structure, from which the mixing energy is taken.", "The cell's spins were started in the antiferromagnetic order that was found for SrMoO3, with its ions' orbitals filled as in the end members. Another cell, which was started in SrFeO3's order, gave a mixing energy of −66.3 meV per atom, at x = 0.25. No other start was tried, so a lower state may exist, and a real alloy's spins may be disordered. The mixing energy is taken from each end member's own lowest state, which for SrFeO3 is ferromagnetic.", "The cell's net moment of 0.03 μB per atom doesn't count as a value, since it depends on how this one arrangement shares the atoms between the two directions of spin.", "The structure is the supercell's average, in SrMoO3's symmetry, and the atoms lie up to 0.43 Å from its sites. A learned potential took the relaxation's first steps, and DFT finished it."]}, "run_times": {"this_property": ["r²SCAN+U single point, 45 runs: from 3 s (5 atoms, 500 k-points, light settings) to 20 s (10 atoms, 648 k-points, spin-polarised) on 4 vCPUs (AMD EPYC), summing to 5.7 min.", "r²SCAN+U single point, 4 runs (20 atoms, 128 k-points, spin-polarised, light settings): 6 to 16 s each on 16 vCPUs, summing to 36 s.", "r²SCAN+U search for the lowest filling of the orbitals, 6 runs (spin-polarised, light settings): from 4 s to 1.9 min (both of those: 10 atoms, 36 k-points) on 4 vCPUs, summing to 3.0 min.", "r²SCAN+U relaxation, 2 runs (5 atoms, spin-polarised, 5 steps): 11 s (686 k-points) and 13 s (588 k-points) on 4 vCPUs (AMD EPYC).", "r²SCAN+U relaxation, 10 runs (spin-polarised): from 8 s (10 atoms, 648 k-points, 4 steps) to 19 s (10 atoms, 700 k-points, 4 steps) on 16 vCPUs (AMD EPYC), summing to 2.1 min.", "r²SCAN+U single point, 10 runs (light settings): from 3 s (5 atoms, 7×7×7 k-mesh, spin-polarised) to 14 s (20 atoms, 108 k-points, spin-polarised) on 4 vCPUs, summing to 75 s.", "r²SCAN+U single point (20 atoms, 128 k-points, spin-polarised, light settings): 13 s on 16 vCPUs (AMD EPYC).", "r²SCAN+U single point (80 atoms, 5×5×5 k-mesh, spin-polarised): 48 min on 32 vCPUs (Intel Xeon).", "r²SCAN+U relaxation (10 atoms, 300 k-points, spin-polarised, 6 steps): 36 s on 16 vCPUs (AMD EPYC).", "r²SCAN+U single point with band energies (10 atoms, 648 k-points, bands at 165 k-points, spin-polarised): 9 s on 16 vCPUs (AMD EPYC).", "The learned potential PET-OMat, first guess at the structure, which DFT may not use (10 atoms): 7 s on 4 vCPUs (Intel Xeon).", "r²SCAN+U single point, 23 runs (spin-polarised): from 8 s (10 atoms, 48 k-points, light settings) to 47 s (10 atoms, 784 k-points) on 4 vCPUs, summing to 5.7 min.", "r²SCAN+U single point, 8 runs (spin-polarised): from 7 s (20 atoms, 108 k-points, light settings) to 51 min (80 atoms, 5×5×5 k-mesh) on 16 vCPUs, summing to 53 min.", "r²SCAN+U relaxation, 6 runs (spin-polarised): from 14 s (10 atoms, 320 k-points, 5 steps) to 20 min (80 atoms, 60 k-points, 8 steps) on 16 vCPUs (AMD EPYC), summing to 39 min.", "r²SCAN+U relaxation (80 atoms, 5×5×5 k-mesh, spin-polarised, 9 steps): 19 min on 32 vCPUs (AMD EPYC).", "r²SCAN+U single point with band energies, 4 runs (spin-polarised): from 7 s (5 atoms, 1,458 k-points, bands at 333 k-points) to 36 min (80 atoms, 5×5×5 k-mesh, bands at 89 k-points) on 16 vCPUs (AMD EPYC), summing to 1.8 h.", "r²SCAN+U single point with band energies (5 atoms, 1,458 k-points, bands at 27 k-points, spin-polarised): 16 s on 4 vCPUs (Intel Xeon).", "The learned potential PET-OMat, relaxations of the shaken end members, with the choice of their supercell (80 atoms): 1.9 min on 4 vCPUs (AMD EPYC).", "icet and the learned potential PET-OMat, search for a special quasirandom structure, and its relaxation to start DFT from (80 atoms): 77 s on 4 vCPUs (AMD EPYC).", "r²SCAN+U relaxation, unconverged, 2 runs (80 atoms, 60 k-points, spin-polarised, 6 steps): 31 to 43 min each on 16 vCPUs (AMD EPYC).", "r²SCAN+U relaxation, unconverged (80 atoms, 60 k-points, spin-polarised, 6 steps): 20 min on 32 vCPUs (AMD EPYC).", "r²SCAN+U relaxation, unconverged (80 atoms, 60 k-points, spin-polarised, 6 steps): 91 min on 32 vCPUs (AMD EPYC).", "HSE06 single point with band energies, 2 runs (80 atoms, 8 k-points, bands at 3 k-points, spin-polarised): 4.7 to 5.3 min each on 32 vCPUs (AMD EPYC).", "PBEsol+U single point, 2 runs (80 atoms, 4 k-points, spin-polarised): 25 to 27 s each on 16 vCPUs (AMD EPYC).", "PBEsol+U search for the lowest filling of the orbitals (80 atoms, 4 k-points, spin-polarised, light settings): 6.3 min on 16 vCPUs (AMD EPYC).", "Together these used 177 vCPU-hours.", "Its runs, timed or not, include those on its pure end members."]}}